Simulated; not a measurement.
{"formula": "Na5Pr4Si4O16F", "space_group": "I-4", "property": "point defect", "of": {"defect": "P on Si's site"}, "method": {"name": "HSE06 supercell at one k-point, with the atoms held where r²SCAN left them after a search in PBEsol, and corrected for its size", "program": "VASP 6.6.1, with our DFT code for the band gap and the permittivities, and pydefect 0.10.1 for the correction"}, "notes": ["Charges from +1 to −1 were calculated, in a supercell of 90 atoms whose images lie 11.8 Å apart. There, at one mean-value k-point, away from Γ, VASP relaxed twelve defect structures with PBEsol, and then, with r²SCAN, the best at each charge that the defect held. A relaxation stops, often at its first step in the second functional, once it is predicted to gain under 4 meV more in the first or 8 meV in the second, and that gain is counted. One that runs out of steps may have up to 50 meV left. The size correction (after Kumagai and Oba) uses a static permittivity of 10.5 to 16.8 by axis.", "Only the nearest neighbours are listed, so longer bonds may be left out.", "The remaining notes are on the crystal's structure and ground state.", "Pr is calculated as trivalent, with its 4f electrons held in the core, so their moment and levels are left out. Its PAW file is pslibrary's, regenerated with an added f projector that was set by agreement with VASP.", "Pr's filled 4f level can really lie above the anions' bands, and narrow the gap greatly.", "The gap in r²SCAN is usually too narrow, unless a real 4f level lies inside it."], "caution": "Some of these results are doubtful; see the notes after them.", "structure": {"cell": {"a": 12.019, "c": 5.495}, "sites": [["Na", "2a", 0, 0, 0], ["Na", "8g", 0.0885, 0.3947, 0.4839], ["Pr", "8g", 0.1177, 0.8155, 0.48], ["Si", "8g", 0.1008, 0.2478, 0.991], ["O", "8g", 0.0371, 0.2183, 0.7378], ["O", "8g", 0.0452, 0.1832, 0.22], ["O", "8g", 0.1052, 0.3825, 0.0333], ["O", "8g", 0.2018, 0.7715, 0.0493], ["F", "2b", 0, 0, 0.5]], "relaxed_in": "r²SCAN", "starting_structure": "a calculated one from the Materials Project"}, "values": {"host_band_gap_eV": 6.24, "stable_charges": [1, -1], "transition_levels": [{"charges": "+1/-1", "above_valence_band_eV": 5.35, "below_conduction_band_eV": 0.89}]}, "ground_state": {"method": "r²SCAN", "program": "our DFT code", "energy_above_hull_meV_per_atom": 0, "magnetic_order_without_4f_moments": "none"}, "notes_on_the_results": {"notes": ["VASP then ran HSE06 on four of the defect's structures and on the perfect cell, with the atoms held. Those are the states that were stable in r²SCAN or might become so, and the hybrid hasn't tested any other charge. The valence-band top is the perfect cell's highest level, moved by r²SCAN's step from its k-point to the true top, and the gap of 6.2 eV is HSE06's by our DFT code. The 4f electrons of Pr are held in the core, so any band edge, level or trapping that they would bring is left out.", "As the Fermi level rises through the gap, the defect's charge goes from +1 to −1. (+1/−1) lies 5.35 eV above the valence-band top and 0.89 eV below the conduction-band bottom. It takes more than one electron at once (negative U), and there the charge 0 lies 0.85 eV higher by a hydrogen-like estimate.", "Counting from the valence-band top, the study from r²SCAN's energies, in the same gap, has (+1/−1) at 5.24 eV.", "At a charge of +1, it has 4 O at 1.54 Å, where Si had 4 O at 1.63 Å. At a charge of −1, it has 3 O at 1.60 Å, where Si had 4 O at 1.63 Å (of which 1 O is now 3.25 Å away), and lies 1.1 Å off the site.", "HSE06 often makes so wide a gap too narrow, by a few tenths of an eV or, in the widest, by over 2 eV, so levels may lie further from one edge or both than is given, and one just inside the true gap may be missed."], "on_the_method": {"known_error": "Twenty donors' levels were 0.13 eV from measured ones on average, but the eight deeper than 0.1 eV were 0.3 off and the worst 1.2."}}, "run_times": {"this_property": ["Our DFT code, r²SCAN single point (30 atoms, 24 k-points): 25 s on 4 vCPUs (Intel Xeon).", "Our DFT code, HSE06 single point with band energies (30 atoms, 24 k-points, bands at 1 k-point): 79 s on 16 vCPUs (AMD EPYC).", "Our DFT code, r²SCAN single point with band energies (30 atoms, 81 k-points, bands at 4 k-points): 14 s on 16 vCPUs (Intel Xeon).", "Our DFT code, r²SCAN DFPT Γ-point phonons, permittivity and Born charges with their ground state (30 atoms, 24 k-points): 25 min on 16 vCPUs (Intel Xeon).", "pydefect, finite-size charge corrections, 21 runs: 2 to 4 s each on 4 vCPUs (AMD EPYC), summing to 49 s.", "Its runs, timed or not, include those on the perfect crystal, and the semilocal search for the defect's structures."]}}